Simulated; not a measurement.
{"formula": "CoCr3(PO4)6", "space_group": "P1", "property": "magnetic moments under pressure", "method": {"name": "r²SCAN+U (U = 2.3 eV on Co and 1 eV on Cr), from cells of slightly less and more volume with the shape and atoms relaxed, at 0 K", "program": "dft", "known_error": "In our tests of r²SCAN on three strongly magnetic metals, the net moment's fall with pressure was within 12% of the measured one in two of them, but three times too small in YFe₂, and in 29 crystals whose d ln m/d ln V was 1 or more, another meta-GGA found no magnetic order in half, and typically differed by a factor of two in the rest."}, "notes": ["The remaining notes are on the crystal's structure and ground state.", "r²SCAN+U can choose the wrong magnetic order, or give one to a crystal that really has none.", "With a U, an order of the d orbitals can distort a crystal far more than it really does."], "caution": "The crystal's structure or ground state is in some doubt; see the notes after the results.", "structure": {"cell": {"a": 8.197, "b": 8.204, "c": 8.567, "alpha": 90.14, "beta": 118.36, "gamma": 119.88}, "sites": [["Co", "1a", 0, 0, 0], ["Cr", "1a", 0.0093, 0.5026, 0.51], ["Cr", "1a", 0.5593, 0.7746, 0.3453], ["Cr", "1a", 0.5721, 0.279, 0.8618], ["P", "1a", 0.0646, 0.8868, 0.6807], ["P", "1a", 0.0668, 0.667, 0.1789], ["P", "1a", 0.5027, 0.6069, 0.6816], ["P", "1a", 0.5063, 0.3911, 0.1766], ["P", "1a", 0.778, 0.1056, 0.1763], ["P", "1a", 0.7898, 0.1715, 0.6803], ["O", "1a", 0.0135, 0.8193, 0.1534], ["O", "1a", 0.0355, 0.8702, 0.8441], ["O", "1a", 0.1079, 0.6365, 0.3691], ["O", "1a", 0.1236, 0.738, 0.6648], ["O", "1a", 0.2578, 0.0908, 0.7107], ["O", "1a", 0.2755, 0.5256, 0.6616], ["O", "1a", 0.2867, 0.7397, 0.1901], ["O", "1a", 0.3297, 0.1908, 0.1617], ["O", "1a", 0.4546, 0.5449, 0.1992], ["O", "1a", 0.473, 0.6314, 0.4953], ["O", "1a", 0.5288, 0.4071, 0.0098], ["O", "1a", 0.56, 0.4537, 0.7208], ["O", "1a", 0.596, 0.1256, 0.0206], ["O", "1a", 0.6181, 0.1513, 0.7197], ["O", "1a", 0.652, 0.9031, 0.1965], ["O", "1a", 0.655, 0.005, 0.4973], ["O", "1a", 0.6677, 0.8015, 0.8374], ["O", "1a", 0.7327, 0.4651, 0.3564], ["O", "1a", 0.8523, 0.8313, 0.4969], ["O", "1a", 0.8892, 0.4675, 0.0243], ["O", "1a", 0.9021, 0.3726, 0.6494], ["O", "1a", 0.9031, 0.2626, 0.3604], ["O", "1a", 0.9503, 0.1289, 0.1382], ["O", "1a", 0.9804, 0.1681, 0.8363]], "relaxed_in": "r²SCAN+U (U = 2.3 eV on Co and 1 eV on Cr)", "starting_structure": "a calculated one from the Alexandria database"}, "values": {"log_moment_slope_with_log_volume": 0.77, "hydrostatic_bulk_modulus_GPa": 59.8}, "ground_state": {"method": "r²SCAN+U", "program": "dft", "energy_above_hull_meV_per_atom": 108, "magnetic_order": "ferromagnetic", "kind_of_order_is_decided_in_this_method": false}, "notes_on_the_results": {"notes": ["With 2% less and more volume (steps of 0.02 in ln V), and the shape and atoms relaxed, in the same magnetic order, the pressure changes by +1.25 and −1.14 GPa, which is a bulk modulus of 59.8 GPa. Each 1% of volume changes a by 0.32%, b by 0.31% and c by 0.35%, and the angles too.", "The integral of the spin density's size, which is 0.33 μB per atom, changes by −1.33% when squeezed and by +1.76% when stretched, so d ln m/d ln V is 0.77. The net moment doesn't change.", "The remaining notes are on the crystal's structure and ground state.", "The crystal's relaxation began in space group R3 with 34 atoms in the primitive cell, and didn't keep that symmetry.", "The crystal comes out as a metal with its U, which suits insulators: a U favours moments, and an order of charges or orbitals that would open a gap can be missed."]}, "run_times": {"this_property": ["r²SCAN+U relaxation in a fixed cell, 11 runs (34 atoms, 6×6×6 k-mesh, spin-polarised): from 8.3 min (8 steps) to 28 min (20 steps) on 16 vCPUs (AMD EPYC), summing to 2.4 h."]}}